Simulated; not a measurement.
{"formula": "C7H5NO5Pb", "space_group": "P2_1/c", "property": "Bader charges", "method": {"name": "r²SCAN+rVV10, with Bader's analysis of the density", "program": "our DFT code", "known_error": "In our tests on over 100 crystals, our DFT code's and VASP's mean charges of an element differed by 0.01 e in the median, and by about 0.3 e at most, in perchlorates, where our DFT code's match a calculation with all the electrons."}, "notes": ["Sites are numbered by element in the order of the structure's list, and are given only where an element's atoms differ by 0.05 e or more.", "A Bader charge is not an oxidation state: in a salt it's usually smaller, and in an alloy it also counts how the atoms share the space.", "Our own script averages the atoms' charges, and gives any maximum of the density on a bond between two like atoms of a non-metal or metalloid to those atoms.", "The values leave out spin–orbit coupling.", "The remaining notes are on the crystal's structure and ground state.", "The gap in r²SCAN+rVV10 is typically 20 to 30% too narrow, by our tests."], "values": {"mean_charges_e": {"N": -1.34, "H": 0.33, "Pb": 1.5, "C": 0.65, "O": -1.27}, "charges_of_unlike_sites_e": {"H1": 0.13, "H2": 0.12, "H3": 0.64, "H4": 0.12, "H5": 0.64, "C1": -0.02, "C2": 1.73, "C3": 0.56, "C4": -0.02, "C5": 0.0, "C6": 0.53, "C7": 1.75}, "mean_basin_volumes_Å3": {"N": 13.8, "H": 4.2, "Pb": 21.7, "C": 8.1, "O": 16.2}}, "structure": {"cell": {"a": 10.827, "b": 11.081, "c": 6.474, "beta": 90.03}, "sites": [["N", "4e", 0.2293, 0.0717, 0.154], ["H", "4e", 0.0466, 0.0194, 0.1577], ["H", "4e", 0.1154, 0.1001, 0.6074], ["H", "4e", 0.2473, 0.5948, 0.1741], ["H", "4e", 0.3419, 0.1477, 0.6082], ["H", "4e", 0.3873, 0.5529, 0.1555], ["Pb", "4e", 0.3135, 0.636, 0.7186], ["C", "4e", 0.0638, 0.2129, 0.1291], ["C", "4e", 0.0724, 0.738, 0.3687], ["C", "4e", 0.1086, 0.0957, 0.1452], ["C", "4e", 0.1482, 0.1923, 0.6179], ["C", "4e", 0.2732, 0.2181, 0.6196], ["C", "4e", 0.3102, 0.1624, 0.1401], ["C", "4e", 0.4454, 0.1316, 0.1548], ["O", "4e", 0.1025, 0.6522, 0.8592], ["O", "4e", 0.1473, 0.6507, 0.3747], ["O", "4e", 0.3101, 0.566, 0.0773], ["O", "4e", 0.4734, 0.029, 0.2288], ["O", "4e", 0.4789, 0.7092, 0.4053]], "relaxed_in": "r²SCAN+rVV10", "starting_structure": "a measured one from the Crystallography Open Database"}, "ground_state": {"method": "r²SCAN+rVV10", "program": "our DFT code", "energy_above_hull_meV_per_atom": 155, "magnetic_order": "none"}, "run_times": {"this_property": ["Our DFT code, r²SCAN+rVV10 single point with Bader charges (76 atoms, 54 k-points): 41 s on 16 vCPUs (AMD EPYC)."]}}